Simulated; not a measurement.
{"formula": "CsY(SeO4)2", "space_group": "P-3m1", "property": "point defect", "of": {"defect": "Cs on Y's site"}, "method": {"name": "r²SCAN supercell at one k-point, searched from several starting structures in PBEsol, corrected for its size, and set against HSE06's band edges", "program": "VASP 6.6.1, with our DFT code for the band edges and the permittivity, and pydefect 0.10.1 for the correction"}, "notes": ["Charges from 0 to −2 were calculated, in a supercell of 48 atoms whose images lie 10.3 Å apart. There, at one mean-value k-point, away from Γ, VASP relaxed six defect structures with PBEsol, and then, with r²SCAN, the best at each charge that the defect held. A relaxation stops, often at its first step in the second functional, once it is predicted to gain under 4 meV more in the first or 8 meV in the second, and that gain is counted. One that runs out of steps may have up to 50 meV left. The size correction (after Kumagai and Oba) uses a static permittivity of 5.4 to 6.9 by axis.", "The remaining notes are on the crystal's structure and ground state.", "The gap in r²SCAN is typically 20 to 30% too narrow, by our tests."], "caution": "Some of these results are doubtful; see the notes after them.", "structure": {"cell": {"a": 5.701, "c": 8.629}, "sites": [["Cs", "1a", 0, 0, 0], ["Y", "1b", 0, 0, 0.5], ["Se", "2d", "1/3", "2/3", 0.2735], ["O", "2d", "1/3", "2/3", 0.0866], ["O", "6i", 0.1773, 0.8227, 0.3408]], "relaxed_in": "r²SCAN", "starting_structure": "a calculated one from the Open Quantum Materials Database"}, "values": {"stable_charges": null, "transition_levels": null, "formation_energy_with_fermi_level_at_valence_band_top_eV": null, "formation_energy_with_fermi_level_in_mid_gap_eV": null}, "ground_state": {"method": "r²SCAN", "program": "our DFT code", "energy_above_hull_meV_per_atom": 9, "magnetic_order": "none"}, "notes_on_the_results": {"notes": ["The perfect crystal gains by a distortion that a defect or a carrier set off in another calculation, so it is probably unstable at 0 K, and these numbers are for the undistorted form.", "The band edges are HSE06's, by our DFT code, 6.2 eV apart. Aligned by the mean electrostatic potential, HSE06's valence-band top lies 0.85 eV below r²SCAN's, and its conduction-band bottom 0.44 eV above r²SCAN's, whose gap is 4.86 eV with the supercell's settings. Unless it is said below, a deep level stays put while those edges move, so its depth changes by that edge's shift.", "The defect's levels aren't settled, since at a charge of 0 and −2 the whole cell rearranged. Started from the same rearrangement, the perfect supercell gains nothing that matters in PBEsol, so the rearrangement is the defect's own, and reaches too far for this cell.", "These further numbers aren't settled. States at a charge of 0 and −2 aren't counted, since the whole cell rearranged. If they are counted, then by r²SCAN's own states, at 0 and −2, (0/−2) lies 2.00 eV above the valence-band top. The formation energy in mid-gap is then 1.39 eV, under the conditions of growth that favour the defect most.", "The remaining notes are on the crystal's structure and ground state.", "The crystal lies 9 meV per atom above another structure of this formula, one from Alexandria in space group P-3."], "on_the_method": {"known_error": "This sort of defect wasn't checked systematically, but donors' levels deeper than 0.1 eV were 0.4 eV from measured ones on average, and anion vacancies' 0.6 eV; formation energies were 0.5 eV off for Schottky and Frenkel pairs, nearly all in halides, and a like calculation of neutral oxygen vacancies was 0.8 eV off."}}, "run_times": {"this_property": ["Our DFT code, r²SCAN single point (12 atoms, 48 k-points): 8 s on 4 vCPUs (Intel Xeon).", "Our DFT code, HSE06 single point with band energies (12 atoms, 36 k-points, bands at 2 k-points): 37 s on 16 vCPUs (Intel Xeon).", "Our DFT code, r²SCAN single point with band energies (12 atoms, 100 k-points, bands at 4 k-points): 11 s on 4 vCPUs (Intel Xeon).", "Our DFT code, r²SCAN DFPT Γ-point phonons, permittivity and Born charges with their ground state (12 atoms, 48 k-points, further k-points of its own for the field's response): 26 s on 16 vCPUs (Intel Xeon).", "pydefect, finite-size charge corrections, 4 runs: 2 to 3 s each on 4 vCPUs, summing to 9 s.", "Its runs, timed or not, include those on the perfect crystal, and any on an element, but not those behind its hull of competing phases."]}}